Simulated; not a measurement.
{"formula": "Cr", "space_group": "Im-3m", "property": "the elastic constants, and the bulk, shear and Young's moduli", "method": {"name": "small strains, starting from the crystal as relaxed in optB86b-vdW", "program": "VASP 6.6.1", "run_in": "optB86b-vdW", "as_run": ["VASP strained the relaxed crystal, in optB86b-vdW."], "in_general": "The cell is strained slightly along each independent direction, its atoms are relaxed, and the elastic constants are read from the stresses, in the ground state's own method and magnetic order. The moduli are Hill's means for a dense polycrystal at 0 K. They say how a perfect crystal gives at first, and nothing of when it yields or breaks. Our DFT code, VASP or ABINIT gives the forces and stresses, and our own scripts fit the constants to them. Outside our DFT code they also relax the atoms, and they correct VASP's stress for its cutoff."}, "notes": ["VASP strained the relaxed crystal, in optB86b-vdW."], "values": {"bulk_modulus_in_GPa": 216, "shear_modulus_in_GPa": 132, "Young's_modulus_in_GPa": 328}, "structure": {"cell": {"a": 2.839}, "sites": [["Cr", "2a", 0, 0, 0]], "relaxed_in": "optB86b-vdW", "starting_structure": "a measured one from the Crystallography Open Database"}, "notes_on_the_results": {"notes": ["Elastic constants in GPa (atoms relaxed under strains of about 2%): C₁₁ = 479, C₁₂ = 85.1, C₄₄ = 100.", "A polycrystal, by Hill's mean: bulk modulus 216 GPa, shear modulus 132 GPa, Young's modulus 328 GPa, Poisson's ratio 0.25."]}, "run_times": {"this_calculation": ["The learned potential PET-OMat, finite-difference Hessian to precondition DFT's relaxation, 3 runs (2 atoms): 1 s each on 4 vCPUs (AMD EPYC), summing to 3 s.", "VASP, optB86b-vdW relaxation in a fixed cell for the elastic constants, 3 runs (2 atoms, 29×29×29 k-mesh, spin-polarised, 1 step): 76 s to 13 min each on 16 vCPUs, summing to 21 min.", "Together these used 5.7 vCPU-hours."]}}